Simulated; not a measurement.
{"formula": "Sr3Ga2As4", "space_group": "C2/c", "property": "electric field gradients and quadrupole couplings", "method": {"name": "r²SCAN+rVV10", "program": "dft", "known_error": "In our tests on 74 crystals, 83 quadrupole couplings of various elements lay typically 10% from the measured ones, and within 25% four times in five, though small ones can be far off."}, "notes": ["The gradients are for atoms at rest. Vzz is the tensor's principal value of largest size. A coupling is the size of eQVzz/h, for the isotope's tabulated quadrupole moment Q (Stone, IAEA, INDC(NDS)-0833, 2021). A site's number counts its element's sites in the structure's order."], "caution": "Some of these results are doubtful; see the notes after them.", "structure": {"cell": {"a": 13.494, "b": 10.486, "c": 6.786, "beta": 90.34}, "sites": [["Sr", "4e", 0, 0.1003, 0.25], ["Sr", "8f", 0.1231, 0.3727, 0.9656], ["Ga", "8f", 0.2037, 0.1206, 0.583], ["As", "8f", 0.1169, 0.3249, 0.477], ["As", "8f", 0.1563, 0.0848, 0.9282]], "relaxed_in": "r²SCAN+rVV10", "starting_structure": "a calculated one from the Materials Project"}, "values": {"sites": {"Sr1": {"Vzz_1e21_V_per_m2": -1.59, "asymmetry": 0.44, "isotope": "87Sr", "quadrupole_coupling_size_MHz": 11.8, "highest_NQR_line_MHz": 1.93}, "Sr2": {"Vzz_1e21_V_per_m2": 3.11, "asymmetry": 0.33, "isotope": "87Sr", "quadrupole_coupling_size_MHz": 22.9, "highest_NQR_line_MHz": 3.79}, "Ga": {"Vzz_1e21_V_per_m2": 1.57, "asymmetry": 0.84, "isotope": "69Ga", "quadrupole_coupling_size_MHz": 6.51, "highest_NQR_line_MHz": 3.62}, "As1": {"Vzz_1e21_V_per_m2": -11.8, "asymmetry": 0.09, "Vzz_axis": "at 84° to its shortest bond (to Ga)", "isotope": "75As", "quadrupole_coupling_size_MHz": 88.9, "highest_NQR_line_MHz": 44.5}, "As2": {"Vzz_1e21_V_per_m2": 14.0, "asymmetry": 0.94, "Vzz_axis": "at 38° to its shortest bond (to Ga)", "isotope": "75As", "quadrupole_coupling_size_MHz": 105, "highest_NQR_line_MHz": 59.8}}}, "ground_state": {"method": "r²SCAN+rVV10", "program": "dft", "energy_above_hull_meV_per_atom": 0, "magnetic_order": "none"}, "notes_on_the_results": {"notes": ["By Löwdin's projections, As1's p orbital along the axis of Vzz holds 1.46 electrons, and the two across it 1.23 each on average; As2's p orbital along the axis of Vzz holds 1.12 electrons, and the two across it 1.38 each on average. These counts move charge from anions to cations, so they compare only between sites with like neighbours, and to about 0.03 electron. In our tests such counts followed large changes of a gradient, but not always those of about 10%.", "Where the asymmetry is near 1, Vzz's sign and axis say little.", "The remaining notes are on the crystal's structure and ground state.", "At its size, the gap in r²SCAN+rVV10 is typically 20 to 40% too narrow, by our tests, and can be under half the real one."]}, "run_times": {"this_property": ["r²SCAN+rVV10 single point with electric field gradients (18 atoms, 90 k-points): 13 s on 16 vCPUs (AMD EPYC).", "r²SCAN+rVV10 single point (18 atoms, 90 k-points): 20 s on 16 vCPUs (AMD EPYC).", "Together these used 8.8 vCPU-minutes."]}}